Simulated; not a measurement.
{"step": "SiHF3* → SiHF2* + F*", "face": "CoSi₂(111)", "about": "Part of a network of reactions for the thermal atomic layer deposition of CoSi2 on itself. The slab was cut from the crystal at rev-vdW-DF2's lattice (a = 5.349 Å), and is 10.7 Å thick, with its lowest 50% of atoms held and Si outermost. In rev-vdW-DF2 it had the lowest surface energy of 18 endings of 9 low-index faces that aren't polar, each in its smallest cell, at chemical potentials midway between those of the film's equilibria with its two neighbouring solids. In rev-vdW-DF2's tests of this slab with Cl, CO and an adatom, a finer k-mesh than the energies' moved an energy of adsorption by up to 0.02 eV (1.6%), a wider cell (where the site was the same) by 0.01 eV (1.2%), and more held layers by 0.09 eV (7.5%), where the percentages are of those energies' mean size.", "method": "Plane-wave PAW DFT in our DFT code. rev-vdW-DF2 made the structures and vibrations, from starts that learned potentials proposed, and r²SCAN+rVV10, optB88-vdW and RPBE are single points on those structures. optB88-vdW is close kin to rev-vdW-DF2, so their agreement shows little, and RPBE has no dispersion, so it binds large fragments too weakly. A star marks what is adsorbed. Each fragment is alone in its cell on a clean face, where a film that grows is crowded and rough. Energies are electronic, with no zero-point energy unless they say so. The slab is Co36Si72, with its lowest 54 atoms held, in a cell of 1.12 nm² by 30 Å, with a dipole correction. Its k-mesh is 2×2 shifted for structures and 3×3 shifted for energies, which are extrapolated from a Gaussian smearing of 0.2 eV. Each energy had a search for lower electronic states. rev-vdW-DF2's also tested for a magnet, and the other methods have spin only where it found one. Wavenumbers are with the slab held still, so by the reduced mass the stretch of a bond to one of its atoms is too low, by up to about half where that atom is much the lighter. Reactants and products are each at their lowest found, and apart, from runs that aren't among those timed here. For a metal complex that any cycle doses, a whole silane, H2, O2, O3 and N2O, that is only among the forms in which it lands from the gas. Free molecules and solids were relaxed in rev-vdW-DF2 too, in cells and meshes of their own, and each method has one cutoff for them and the slab. Atoms count as bonded within 1.22 times the sum of their covalent radii plus 0.1 Å, and hollows of different stacking aren't told apart.", "search": "The learned potential PET-MAD began 18 scans and 40 guesses with the bonds half made, and refined the lowest, which it also tried at 24 other places. Another learned potential climbed from 32 copies of the lowest tops. DFT tried 3 of the lowest paths, and a lower one may exist. Moves between sites and conformers are taken to be faster than the step. One calculator jumped between all these structures, which is the likely cause of any warning on its trajectory's energy.", "known_errors": ["Against 15 barriers of small molecules on Ru, Rh, Ir and NiAl, derived from measurements (three are those of functionals that match molecular beams, one of them RPBE), the mean absolute error was 0.41 eV (46% of the mean size) in rev-vdW-DF2, 0.50 (55%) in r²SCAN+rVV10, 0.35 (39%) in optB88-vdW and 0.16 (18%) in RPBE. On average rev-vdW-DF2 put the 7 from the gas 0.56 eV (77%) too low, the 5 splittings on the surface 0.29 eV (31%) too low and the 3 recombinations 0.28 eV (22%) too high. In rev-vdW-DF2, 29 differences between them of over 0.2 eV (0.87 on average) were 58% off, and 86% had the right sign. So rev-vdW-DF2 missed our pass mark (0.2 eV and 25%, with differences under 50% off and 85% right in sign). RPBE met it. Trends between faces are barely tested. No measured case had a halogen, a precursor or a large ligand, or was on Mo or a silicide.", "A random 162 steps were searched again on PET-MAD alone, about three times as hard and from another seed. In rev-vdW-DF2 its top was over 0.1 eV lower (about 14% of a typical barrier) in 24, and that much higher in 11. Only 10 of the lower ones were converged saddles that lead to the products, and those were at most 0.5 eV lower.", "As a test of the program alone, VASP made r²SCAN+rVV10 single points on the same structures for 1099 steps of smaller fragments without spin. Its barriers differed from our DFT code's by a mean 0.004 eV (0.6% of their mean size), and by at most 0.03."], "outcome": "The top is a saddle that was converged on DFT's forces, with a negative curvature along its mode. DFT relaxations from its two sides gave the structures before and after it. Those could stop at 0.05 eV/Å, so either may be a shelf and no true minimum.", "top_above_the_reactants_eV": {"rev-vdW-DF2": 0.94, "r²SCAN+rVV10": 0.96, "optB88-vdW": 0.99, "RPBE": 1.22, "range": "0.28 eV, 27% of their mean size (0.05 eV without RPBE)"}, "top_above_the_free_molecule_eV": {"rev-vdW-DF2": 0.74, "r²SCAN+rVV10": 0.73, "optB88-vdW": 0.72, "RPBE": 1.3, "range": "0.58 eV, 66% of their mean size (0.02 eV without RPBE)", "signs": "agree"}, "reaction_energy_eV": {"rev-vdW-DF2": -0.29, "r²SCAN+rVV10": -0.43, "optB88-vdW": -0.22, "RPBE": -0.01, "range": "0.42 eV, 177% of their mean size (0.21 eV without RPBE)", "signs": "too near zero to tell"}, "rates": {"about": "By transition-state theory, at kT/h over the highest in free energy of the top and the two sides, with no tunnelling, diffusion or count of equivalent paths. Where two fragments meet, a constant is per site, and is to be multiplied by both coverages. The adsorbate's atoms vibrate harmonically on a rigid slab, with imaginary modes and those under 50 cm⁻¹ raised to that, which understates the entropy of what is loosely bound.", "°C": [200, 300, 400], "forward": {"rev-vdW-DF2_zero_point_change_to_the_top_eV": -0.04, "rev-vdW-DF2_prefactor_over_the_top_at_300_°C_per_s": "4.0e+11", "log10_rate_constant_per_s": {"rev-vdW-DF2": [2.0, 3.7, 4.9], "r²SCAN+rVV10": [1.8, 3.5, 4.7], "optB88-vdW": [1.5, 3.2, 4.5], "RPBE": [-1.0, 1.2, 2.8], "range": [3.0, 2.5, 2.1], "range_without_RPBE": [0.5, 0.5, 0.4]}}, "backward": {"rev-vdW-DF2_zero_point_change_to_the_top_eV": -0.01, "rev-vdW-DF2_prefactor_over_the_top_at_300_°C_per_s": "4.7e+12", "log10_rate_constant_per_s": {"rev-vdW-DF2": [-0.4, 1.9, 3.5], "r²SCAN+rVV10": [-2.1, 0.5, 2.3], "optB88-vdW": [-0.2, 2.1, 3.7], "RPBE": [-0.4, 1.9, 3.5], "range": [1.9, 1.6, 1.4], "range_without_RPBE": [1.9, 1.6, 1.4]}}, "from_the_gas": {"about": "Of an ideal gas that is trapped at every collision, and then either leaves or takes this step, on 15 sites a nm².", "collisions_per_site_and_s_at_10_Pa": [8700.0, 7900.0, 7300.0], "log10_chance_per_collision": {"rev-vdW-DF2": [-11.5, -10.0, -8.9], "r²SCAN+rVV10": [-11.4, -9.9, -8.8], "optB88-vdW": [-11.3, -9.8, -8.7], "RPBE": [-17.5, -14.9, -13.1], "range": [6.2, 5.1, 4.4], "range_without_RPBE": [0.2, 0.2, 0.2]}}}, "in_rev-vdW-DF2": {"apart": {"SiHF3*": "no bond to the slab", "F*": "F to 1 Si", "SiHF2*": "Si to 1 Co and 2 Si"}, "along_the_path": {"before": {"eV_against_the_top_on_the_structures_mesh": -0.9, "parting_F1–Si2_Å": 1.59, "bonded": "no bond to the slab"}, "top": {"eV_against_the_top_on_the_structures_mesh": 0.0, "parting_F1–Si2_Å": 1.75, "bonded": "F to 1 Si"}, "after": {"eV_against_the_top_on_the_structures_mesh": -1.1, "parting_F1–Si2_Å": 3.01, "bonded": "F to 1 Si; Si to 1 Co and 2 Si"}}, "at_the_top": {"bonds_to_the_slab_Å": {"F1–Si(s)": [2.04]}, "own_bonds_Å": {"F1–Si2": 1.75, "Si2–H3": 1.49, "Si2–F4": 1.6, "Si2–F5": 1.6}, "bader_charge_e": -0.35, "bader_charges_e": {"F1": -0.89, "Si2": 2.85, "H3": -0.62, "F4": -0.84, "F5": -0.84}, "work_function_eV": {"clean": 5.15, "with_it": 5.66}, "largest_move_of_a_slab_atom_Å": 0.04, "wavenumbers_cm-1": "139i 30 42 49 89 178 260 304 412 443 754 797 824 898 2073", "structure_Å": "F1 0.00 0.00 1.90; Si2 1.47 0.84 2.35; H3 2.75 1.56 2.08; F4 0.67 1.91 3.23; F5 1.98 -0.40 3.23; Si(s) -0.67 -0.39 0.01"}}, "notes": ["SiHF3* is taken as it lands from the gas, with no full bond from its Si to the slab. A form with one may be much lower, and may be the one in which it lands on another face."], "run_times": ["a search for a fragment's poses with the learned potential PET-MAD (113 atoms): 679 s on 16 vCPUs (Intel Xeon).", "a search for a step's saddles with the learned potential PET-MAD (113 atoms): 2,892 s on 16 vCPUs (Intel Xeon).", "rev-vdW-DF2 search for a saddle and its ends in our DFT code, with the learned potential PET-MAD choosing the steps (113 atoms): 1,080 s on 16 vCPUs (Intel Xeon).", "rev-vdW-DF2 relaxation of a slab in our DFT code (108 atoms): 32 s on 16 vCPUs (AMD EPYC).", "rev-vdW-DF2 single point on a slab in our DFT code, with a search for lower electronic states, 3 runs (108 to 113 atoms): 27 to 418 s each on 16 vCPUs (AMD EPYC).", "r²SCAN+rVV10 single point on a slab in our DFT code, with a search for lower electronic states, 2 runs (108 to 113 atoms): 159 to 277 s each on 16 vCPUs (AMD EPYC).", "optB88-vdW single point on a slab in our DFT code, with a search for lower electronic states, 2 runs (108 to 113 atoms): 43 to 51 s each on 16 vCPUs (AMD EPYC).", "RPBE single point on a slab in our DFT code, with a search for lower electronic states, 2 runs (108 to 113 atoms): 38 to 78 s each on 16 vCPUs (AMD EPYC, Intel Xeon).", "searches for saddles and their ends with a learned potential, and not DFT (113 atoms): 19 s on one shared H100.", "rev-vdW-DF2 force constants of an adsorbate by finite differences in our DFT code (113 atoms): 478 s on 16 vCPUs (AMD EPYC)."]}